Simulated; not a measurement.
{"series": "Capture at the levels of S_C–F_i in 4H-SiC", "what_changes": "the charge", "about": "These values are gathered from the members' own records, and the series may have further members that aren't given here. A pair of members is compared in the methods that have both. The methods disagree on it if two put it in opposite orders, each by more than any stated margin, and it's otherwise too close to tell if one is within that margin. Signs are counted likewise. A percentage is null where the mean size is within the margin. Agreement between methods doesn't show that they're right.", "quantities": [{"quantity": "the level above the valence band, in eV", "methods_and_checks": ["DFT, in supercells of 120 to 224 sites, with the screened hybrid HSE06, r²SCAN with 1/ε∞ of exact exchange (DD-r²SCAN), the middle-range hybrid HISS and plain r²SCAN. Each has its own band edges and its own curves, along the line between the two charges' minima. A small v is a vacancy. HSE06's levels passed their lab check, missing 55 measured ones, mostly in Si, Ge and GaN, by 0.13 eV on average (10% of the gap), while HISS's and r²SCAN's failed it. HSE06's differences within a host missed by 0.14 eV, nearly their own mean size, its only three in oxides were about 0.4 eV too shallow, and no gate oxide or silicon nitride was checked."], "members": [{"member": "(+3/+2)", "note": "It lies on the quasi-cubic site of C. +2 is never the stable charge. Its own record has further notes."}, {"member": "(+1/0)", "note": "It lies on the hexagonal site of C.", "HSE06": 2.89, "DD-r²SCAN": 2.99, "HISS": 3.33, "r²SCAN": 2.39}]}, {"quantity": "the mean of the two charges' relaxation energies, in eV"}, {"quantity": "the classical barrier to capturing an electron, in eV, where the level is in the gap and the curves give one under 2.5", "methods_and_checks": ["DFT, in supercells of 120 to 224 sites, with the screened hybrid HSE06, r²SCAN with 1/ε∞ of exact exchange (DD-r²SCAN), the middle-range hybrid HISS and plain r²SCAN. Each has its own band edges and its own curves, along the line between the two charges' minima. A small v is a vacancy. These missed their lab check: half of 16 in HSE06 were 0.12 to 2.3 eV where the measured activation energy is under 0.09, so a high one doesn't show that the real capture is slow."], "members": [{"member": "(+3/+2)", "note": "It lies on the quasi-cubic site of C. +2 is never the stable charge. Its own record has further notes. HSE06's, DD-r²SCAN's, HISS's and r²SCAN's rest on an extended curve.", "HSE06": 0.0, "HISS": 0.0}, {"member": "(+1/0)", "note": "It lies on the hexagonal site of C. HSE06's, DD-r²SCAN's, HISS's and r²SCAN's rest on an extended curve.", "HSE06": 0.0, "r²SCAN": 0.0}]}, {"quantity": "the classical barrier to capturing a hole, in eV, where the level is in the gap and the curves give one under 2.5", "methods_and_checks": ["DFT, in supercells of 120 to 224 sites, with the screened hybrid HSE06, r²SCAN with 1/ε∞ of exact exchange (DD-r²SCAN), the middle-range hybrid HISS and plain r²SCAN. Each has its own band edges and its own curves, along the line between the two charges' minima. A small v is a vacancy. These missed their lab check: half of 16 in HSE06 were 0.12 to 2.3 eV where the measured activation energy is under 0.09, so a high one doesn't show that the real capture is slow."], "members": [{"member": "(+3/+2)", "note": "It lies on the quasi-cubic site of C. +2 is never the stable charge. Its own record has further notes."}, {"member": "(+1/0)", "note": "It lies on the hexagonal site of C."}]}]}